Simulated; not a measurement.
{"formula": "LuPS4", "space_group": "P-1", "property": "spin–orbit splittings at the band edges", "method": {"name": "r²SCAN with spin–orbit coupling", "program": "dft", "known_error": "In our tests on 11 semiconductors with no atom heavier than tellurium, r²SCAN's split-off energies were typically 5% under the measured ones (in Carrier and Wei, arXiv:cond-mat/0403409), while its gaps are usually too narrow, and its spin splittings have had only one test against measurement (Sakano et al., arXiv:1205.3005)."}, "notes": ["The bands, and so the gap, were made self-consistent with spin–orbit coupling, with no atom moved.", "The crystal has an inversion, which with time reversal keeps every level twofold, so no band's spins are split.", "Coordinates of k are in the reciprocal axes of the conventional cell.", "The remaining notes are on the crystal's structure and ground state.", "The gap in r²SCAN+rVV10 is typically 20 to 30% too narrow, by our tests."], "structure": {"cell": {"a": 6.314, "b": 6.496, "c": 6.778, "alpha": 86.25, "beta": 87.92, "gamma": 82.99}, "sites": [["Lu", "2i", 0.2069, 0.2049, 0.0643], ["P", "2i", 0.306, 0.7613, 0.8012], ["S", "2i", 0.0902, 0.0207, 0.7409], ["S", "2i", 0.1173, 0.5286, 0.7718], ["S", "2i", 0.3893, 0.7748, 0.0915], ["S", "2i", 0.4323, 0.2596, 0.3752]], "relaxed_in": "r²SCAN+rVV10", "starting_structure": "a calculated one from the Alexandria database"}, "values": {"r²SCAN_gap_without_the_coupling_eV": 2.37, "r²SCAN_gap_with_the_coupling_eV": 2.36, "valence_top_at": "near k = (−0.38, 0.06, 0.17)", "conduction_bottom_at": "near k = (0.08, 0.02, 0.27)", "valence_spin_splitting_meV": 0, "valence_spin_splitting_coefficient_α_eV_Å": 0, "conduction_spin_splitting_meV": 0, "conduction_spin_splitting_coefficient_α_eV_Å": 0}, "ground_state": {"method": "r²SCAN+rVV10", "program": "dft", "energy_above_hull_meV_per_atom": 0, "magnetic_order": "none"}, "notes_on_the_results": {"notes": ["Without the coupling, neither edge is a threefold level that lies clear of the other bands, so no split-off energy is given."]}, "run_times": {"this_property": ["r²SCAN single point (12 atoms, 36 k-points): 11 s on 4 vCPUs (Intel Xeon).", "r²SCAN single point (12 atoms, 144 k-points): 13 s on 16 vCPUs (Intel Xeon).", "r²SCAN single point with band energies (12 atoms, 36 k-points, bands at 147 k-points): 10 s on 16 vCPUs (Intel Xeon).", "r²SCAN single point with band energies, 3 runs (12 atoms, 36 k-points): from 16 s to 19 s (both of those: bands at 45 k-points) on 4 vCPUs (Intel Xeon), summing to 51 s.", "r²SCAN+SOC single point with band energies (12 atoms, 36 k-points, with a search for the band edges over many further k-points): 17 s on 16 vCPUs (Intel Xeon).", "Together these used 15 vCPU-minutes."]}}